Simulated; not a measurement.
{"formula": "KNa2InCl4", "space_group": "P2/m", "property": "relaxed structure and formation energy", "method": {"name": "r²SCAN+rVV10", "program": "dft"}, "notes": ["A learned potential took the relaxation's first steps, and DFT finished it. No distortion of lower symmetry was looked for, except any that an order of spins or orbitals brings, so the crystal may be unstable against one.", "The hull is built from a list of measured and predicted phases of these elements, in the same method. Most of those were relaxed by a learned potential and then loosely by DFT, which in a few left the potential's cell as it was.", "A label such as Na1 counts that element's sites, in the structure's order.", "The formation energy is relative to bcc K, bcc Na, fcc In and Cl₂ molecules.", "Our list of phases has no other structure of this formula, so none was compared.", "The gap of a halide in r²SCAN+rVV10 is typically 25 to 35% too narrow, by our tests."], "structure": {"cell": {"a": 7.133, "b": 4.109, "c": 7.47, "beta": 108.42}, "sites": [["K", "1a", 0, 0, 0], ["Na", "1f", 0, 0.5, 0.5], ["Na", "1g", 0.5, 0, 0.5], ["In", "1e", 0.5, 0.5, 0], ["Cl", "2m", 0.2347, 0, 0.7135], ["Cl", "2n", 0.258, 0.5, 0.2814]], "relaxed_in": "r²SCAN+rVV10", "before_relaxation": {"source": "a calculated one from the Alexandria database", "space_group": "P2/m", "cell": {"a": 7.346, "b": 4.236, "c": 7.541, "beta": 108.84}, "sites": [["K", "1a", 0, 0, 0], ["Na", "1f", 0, 0.5, 0.5], ["Na", "1g", 0.5, 0, 0.5], ["In", "1e", 0.5, 0.5, 0], ["Cl", "2m", 0.2362, 0, 0.7166], ["Cl", "2n", 0.258, 0.5, 0.2793]]}}, "values": {"formation_energy_eV_per_atom": -1.857, "energy_above_hull_meV_per_atom": 57, "cohesive_energy_eV_per_atom": 3.24, "band_gap_eV": 3.09, "gap_is_direct": false, "least_direct_gap_eV": 3.29, "density_g_per_cm3": 2.73, "volume_Å3_per_atom": 25.97, "magnetic_order": "none", "dimensions_of_bonding": 3, "is_polar": false, "nearest_neighbours_Å": {"Na–Cl": 2.81, "K–Cl": 3.1, "In–Cl": 3.11}, "neighbours": {"K": "6 Cl (4 at 3.10 and 2 at 3.11 Å) [KCl₆ octahedron, angles 82 to 98°]", "Na1": "6 Cl (4 at 2.81 and 2 at 2.82 Å) [NaCl₆ octahedron, angles 86 to 94°]", "Na2": "6 Cl (2 at 2.83 and 4 at 2.84 Å) [NaCl₆ octahedron, angles 86 to 94°]", "In": "6 Cl (2 at 3.11 and 4 at 3.13 Å) [InCl₆ octahedron, angles 82 to 98°]", "Cl1": "3 Na (2 at 2.81 and 1 at 2.83 Å), 1 K at 3.11 Å and 2 In at 3.13 Å", "Cl2": "3 Na (1 at 2.82 and 2 at 2.84 Å), 2 K at 3.10 Å and 1 In at 3.11 Å"}, "lowest_mixture_of_other_formulas": [{"formula": "NaCl", "space_group": "Fm-3m", "share_of_atoms": 0.5, "formation_energy_eV_per_atom": -2.147, "structure_is_from": "the Materials Project"}, {"formula": "K3InCl6", "space_group": "P2_1/c", "share_of_atoms": 0.417, "formation_energy_eV_per_atom": -2.017, "structure_is_from": "the Materials Project"}, {"formula": "In", "share_of_atoms": 0.083}], "energy_above_that_mixture_meV_per_atom": 57}, "notes_on_the_results": {"notes": ["Through its 6 Cl, Na1 shares edges with 6 Na and 2 In, and corners with 6 In. Through its 6 Cl, Na2 shares edges with 6 Na and 4 In. Through its 6 Cl, In shares edges with 6 Na and 2 In, and corners with 6 Na. That count leaves out K.", "No moments survive from a start with parallel spins.", "The band gap is indirect, from the zone-boundary point k = (0, 0.5, 0) to the zone-boundary point k = (0.5, 0.5, −0.5). The least direct gap lies at the zone-boundary point k = (0, 0.5, 0). Here k is in the reciprocal axes of the conventional cell."], "on_the_method": {"known_error": "On compounds with a large volume per atom in our tests, it missed measured formation enthalpies by 0.06 eV per atom and volumes by 1.7% on average. Its competing phases and elements may have used any of our builds. Put on one zero, their energies agreed within 0.13 meV per atom in nine of ten, but about one magnetic run in fifty ended in another state."}}, "run_times": {"relaxation_and_ground_state": ["The learned potential PET-MAD, first guess at the structure, which DFT may not use (8 atoms): 12 s on 4 vCPUs (AMD EPYC).", "r²SCAN+rVV10 single point (8 atoms, 48 k-points, spin-polarised): 15 s on 4 vCPUs (Intel Xeon).", "r²SCAN+rVV10 relaxation (8 atoms, 48 k-points, 6 steps): 18 s on 4 vCPUs (Intel Xeon).", "r²SCAN+rVV10 relaxation (8 atoms, 200 k-points, 2 steps): 10 s on 16 vCPUs (Intel Xeon).", "r²SCAN+rVV10 single point with band energies (8 atoms, 50 k-points, bands at 115 k-points): 14 s on 16 vCPUs (Intel Xeon).", "r²SCAN+rVV10 single point with band energies (8 atoms, 50 k-points, bands at 49 k-points): 14 s on 4 vCPUs (Intel Xeon).", "Together these used 10 vCPU-minutes."]}}